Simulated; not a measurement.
{"formula": "SrCu2Sb2O4Se2", "space_group": "I4/mmm", "property": "relaxed structure and formation energy", "method": {"name": "r²SCAN+rVV10", "program": "dft", "known_error": "On layered crystals in our tests, it missed measured formation enthalpies by 0.08 eV per atom and volumes by 1.9% on average. Its competing phases and elements may have used any of our builds. Put on one zero, their energies agreed within 0.13 meV per atom in nine of ten, but about one magnetic run in fifty ended in another state."}, "notes": ["A learned potential took the relaxation's first steps, and DFT finished it. No distortion of lower symmetry was looked for, except any that an order of spins or orbitals brings, so the crystal may be unstable against one.", "The values with spin–orbit coupling rest on a further run, with no atom moved. All the others leave it out.", "The hull is built from a list of measured and predicted phases of these elements, in the same method. Most of those were relaxed by a learned potential and then loosely by DFT, which in a few left the potential's cell as it was.", "In our tests the cohesive energies of 22 transition metals missed by 0.4 eV per atom on average, and a compound carries its elements' errors in proportion.", "The states at the Fermi level are averaged over about 0.1 eV.", "Our list of phases has no other structure of this formula, so none was compared."], "structure": {"cell": {"a": 3.765, "c": 26.177}, "sites": [["Sr", "2a", 0, 0, 0], ["Cu", "4d", 0, 0.5, 0.25], ["Sb", "4e", 0, 0, 0.4018], ["O", "8g", 0, 0.5, 0.064], ["Se", "4e", 0, 0, 0.1919]], "relaxed_in": "r²SCAN+rVV10", "before_relaxation": {"source": "a calculated one from the Alexandria database", "space_group": "I4/mmm", "cell": {"a": 3.819, "c": 26.947}, "sites": [["Sr", "2a", 0, 0, 0], ["Cu", "4d", 0, 0.5, 0.25], ["Sb", "4e", 0, 0, 0.4034], ["O", "8g", 0, 0.5, 0.0629], ["Se", "4e", 0, 0, 0.193]]}}, "values": {"formation_energy_eV_per_atom": -1.294, "energy_above_hull_meV_per_atom": 105, "cohesive_energy_eV_per_atom": 4.26, "band_gap_eV": 0.0, "states_at_fermi_level_per_eV_per_atom": 0.3, "unenhanced_sommerfeld_coefficient_mJ_per_K2_per_mol_of_atoms": 0.71, "density_g_per_cm3": 6.09, "volume_Å3_per_atom": 16.87, "magnetic_order": "none", "formation_energy_with_spin_orbit_eV_per_atom": -1.288, "band_gap_with_spin_orbit_eV": 0.0, "states_at_fermi_level_with_spin_orbit_per_eV_per_atom": 0.29, "dimensions_of_bonding": 2, "is_polar": false, "nearest_neighbours_Å": {"Sb–O": 2.08, "Cu–Se": 2.42, "Sr–O": 2.52}, "neighbours": {"Sr": "8 O at 2.52 Å [distorted SrO₈ cube]", "Cu": "4 Se at 2.42 Å and 4 Cu at 2.66 Å [CuSe₄ tetrahedron, angles 102 to 113°]", "Sb": "4 O at 2.08 Å [SbO₄, all to one side, with angles of 79 and 129°]", "O": "2 Sb at 2.08 Å (129° apart) and 2 Sr at 2.52 Å", "Se": "4 Cu at 2.42 Å"}, "shortest_distances_of_other_pairs_Å": {"Sr–Sb": 3.7, "Sr–Sr": 3.77, "Sb–Sb": 3.77}, "lowest_mixture_of_other_formulas": [{"formula": "Sr2Sb2O7", "space_group": "Imma", "share_of_atoms": 0.4, "formation_energy_eV_per_atom": -2.405, "structure_is_from": "the Materials Project"}, {"formula": "CuSbSe2", "space_group": "Pnma", "share_of_atoms": 0.291, "formation_energy_eV_per_atom": -0.246, "structure_is_from": "the Materials Project"}, {"formula": "SrSb2O6", "space_group": "P-31m", "share_of_atoms": 0.164, "formation_energy_eV_per_atom": -2.136, "structure_is_from": "the Materials Project"}, {"formula": "Cu3Se2", "space_group": "P-42_1m", "share_of_atoms": 0.091, "formation_energy_eV_per_atom": -0.182, "structure_is_from": "the Materials Project"}, {"formula": "Cu", "share_of_atoms": 0.054}], "energy_above_that_mixture_meV_per_atom": 105}, "notes_on_the_results": {"notes": ["Through its 8 O, Sr shares edges with 4 Sr and 8 Sb. Through its 4 Se, Cu shares edges with 4 Cu, and corners with 4 Cu (Cu–Se–Cu 102°). Through its 4 O, Sb shares edges with 4 Sr, and corners with 4 Sb (Sb–O–Sb 129°).", "The strongest bonds, judged by their lengths, form layers, and the shortest contact between those is Sb–Se at 3.62 Å.", "The formation energy is relative to fcc Sr (ferromagnetic in r²SCAN+rVV10, unlike the real metal; the moments lower that metal by about 8 meV per Sr atom), fcc Cu, rhombohedral Sb, O₂ molecules and trigonal Se.", "No lower state came from starting with parallel or opposed spins."]}, "run_times": {"relaxation_and_ground_state": ["The learned potential PET-MAD, first guess at the structure, which DFT may not use (11 atoms): 13 s on 4 vCPUs (AMD EPYC).", "r²SCAN+rVV10 single point, 6 runs (11 atoms): from 14 s (200 k-points, light settings) to 35 s (200 k-points, spin-polarised, light settings) on 4 vCPUs (Intel Xeon), summing to 2.5 min.", "r²SCAN+rVV10 single point, 3 runs (22 atoms, 100 k-points, spin-polarised, light settings): 9 to 12 s each on 16 vCPUs, summing to 31 s.", "r²SCAN+rVV10 relaxation, 2 runs (11 atoms): 8 s (200 k-points, 7 steps) and 9 s (484 k-points, 5 steps) on 16 vCPUs (AMD EPYC).", "r²SCAN+rVV10 single point with band energies (11 atoms, 256 k-points, bands at 152 k-points): 17 s on 16 vCPUs (Intel Xeon).", "r²SCAN+rVV10 single point with density of states (11 atoms, 144 k-points, 1,152-point k-mesh for the density of states): 10 s on 16 vCPUs (AMD EPYC).", "r²SCAN+rVV10+SOC single point with density of states (11 atoms, 144 k-points, 1,152-point k-mesh for the density of states): 22 s on 16 vCPUs (AMD EPYC).", "Together these used 37 vCPU-minutes."]}}